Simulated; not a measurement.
{"formula": "Mg12InGa3", "space_group": "P4/mmm", "property": "orbital make-up of the electronic states", "method": {"name": "r²SCAN, with Löwdin's projections of the states", "program": "our DFT code", "known_error": "In our tests on 61 crystals, our DFT code and VASP agreed within 0.05 eV on a centre and 1 point on a share nine times in ten, but another choice of orbitals often changes a share by 10 to 60% of itself, and typically moves a centre by 0.1 eV, or by 0.3 for an early metal's d and 0.7 for a metal's p."}, "notes": ["Our DFT code projects the states on free atoms' orbitals, made orthogonal by Löwdin's method, and our own script averages over energy, so counts and shares are approximate.", "A shell's centre is the mean energy of the middle 80% of its filled states, over all its element's atoms, and its marks are the means around their 10% and 90% points. Its count includes its share of the bonds, so a formally empty shell has one too.", "Energies are from the Fermi level, and states are counted down to −17 eV. A shell may have gaps between its marks, so its centre is a mean and needn't be a level. Weight in a distant band can pull a mark far out, and the centre too.", "Densities of states are of both spins, and are converged to about 5%, except beside narrow peaks and in dips. Those at the Fermi level are averaged over about 0.1 eV, so beside a steep edge they take in its tail.", "These states are calculated without spin–orbit coupling, which would split In 5p."], "caution": "Some of these results are doubtful; see the notes after them.", "structure": {"cell": {"a": 4.355, "c": 17.389}, "sites": [["Mg", "1a", 0, 0, 0], ["Mg", "1b", 0, 0, 0.5], ["Mg", "2g", 0, 0, 0.2544], ["Mg", "4i", 0, 0.5, 0.1317], ["Mg", "4i", 0, 0.5, 0.3772], ["In", "1c", 0.5, 0.5, 0], ["Ga", "1d", 0.5, 0.5, 0.5], ["Ga", "2h", 0.5, 0.5, 0.2538]], "relaxed_in": "r²SCAN", "starting_structure": "a calculated one from the Alexandria database"}, "values": {"filled_shells": {"In 5s": {"electrons_per_atom": 1.7, "centre_eV": -5.62, "lower_mark_eV": -7.8, "upper_mark_eV": -1.9}, "In 5p": {"electrons_per_atom": 3.5, "centre_eV": -2.55, "lower_mark_eV": -5.4, "upper_mark_eV": -0.5}, "Ga 4s": {"electrons_per_atom": 1.7, "centre_eV": -6.07, "lower_mark_eV": -8.0, "upper_mark_eV": -2.2}, "Ga 4p": {"electrons_per_atom": 3.5, "centre_eV": -2.43, "lower_mark_eV": -5.1, "upper_mark_eV": -0.5}}, "states_at_the_fermi_level_per_eV_per_atom": 0.38, "mean_states_per_eV_per_atom_in_ranges_from_the_fermi_level": {"−1.5 to 0 eV": 0.37, "−0.3 to 0 eV": 0.36, "0 to 0.3 eV": 0.38, "0 to 1.5 eV": 0.35}, "shares_at_the_fermi_level_percent": {"Ga 4p": 33, "In 5p": 10, "Ga 4s": 3, "In 5s": 1, "the rest": 53}, "states_at_the_fermi_level_per_eV_per_atom_of_its_element": {"In 5s": 0.063, "In 5p": 0.63, "Ga 4s": 0.054, "Ga 4p": 0.67}}, "ground_state": {"method": "r²SCAN", "program": "our DFT code", "energy_above_hull_meV_per_atom": 35, "magnetic_order": "none"}, "notes_on_the_results": {"notes": ["Within 1.5 eV of the Fermi level the density of states, per eV and atom and averaged over about 0.1 eV, is highest (0.40) at +0.40 eV. Within 1.5 eV of the Fermi level it is lowest (0.24) at +1.40 eV.", "The rest of the states lies in shells that aren't named, such as most elements' outer s, or in no orbital, as between the atoms. At the Fermi level it is so large that the named shells are a poor description. Most metals' empty p shells aren't projected on, so their neighbours' counts and shares take in part of that weight."]}, "run_times": {"this_property": ["Our DFT code, r²SCAN single point with density of states (16 atoms, 192 k-points, 900-point k-mesh for the density of states): 18 s on 16 vCPUs (AMD EPYC)."]}}